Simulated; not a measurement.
{"property": "formation energy and charge levels of a defect in a 2D semiconductor or insulator", "host": "monolayer MoSe₂ (2H)", "formula": "MoSe2", "defect": "C on a site of Se beside a vacancy on a site of Se in the same plane of atoms", "symbol": "C_Se–v_Se", "series": ["Atoms on a site of Se, beside a vacancy on a site of Se in the same plane of atoms, in monolayer MoSe₂, with what is put in changing", "Monolayers with C on the site of an anion beside a vacancy on the site of an anion in the same plane of atoms, with the host changing"], "method": "Plane-wave PAW DFT in our DFT code, on a free-standing monolayer that repeats only in its plane, with no symmetry and no vibrations. r²SCAN+rVV10 made 69 rough relaxations in a cell of 48 sites at one k-point, from different sites, remade bonds, random moves and net spins, and from the lowest neutral shapes among 120 relaxations in the learned potential PET-MAD and in another. r²SCAN+rVV10 relaxed the lowest few at each charge in the main cell of 108 sites at Γ, and HSE06, which has no dispersion here, relaxed the lowest few of those, and each charge's shape at the next. r²SCAN+rVV10 also tried HSE06's lowest. rev-vdW-DF2 relaxed only r²SCAN+rVV10's lowest, or failing that HSE06's. Each of these three functionals has its own lattice, which is held. Forces were brought under 0.025 eV/Å. The charges from −2 to +2 were tried. The screened hybrid is a single point on HSE06's structure. It is r²SCAN with a share of exact exchange that follows the sheet's calculated screening, from 6% at short range to 100% at long range. Spin–orbit coupling is only in the values that name it, which are single points with any moment along the normal. Each listed charge's lowest state in the main cell was tested by our DFT code's search for lower electronic states. A charged cell is corrected to a lone defect by our own form of the dielectric-slab correction (after Komsa and others, Phys. Rev. X 4, 031044), with r²SCAN+rVV10's static polarisabilities and the far atoms' potentials.", "lab_check_and_known_error": "This kind missed its lab check for levels, sites and ionisation energies, and passed it for the type of doping. The levels were measured by tunnelling in Mo and W dichalcogenides on substrates, while these sheets are free, and are themselves uncertain by 0.1 to 0.35 eV. With spin–orbit shifts added, HSE06's one-electron levels missed 21 measured depths by 0.30 eV on average (14% of the gap, against a mark of 10%), mostly by being shallower, and ordered 87% of clearly different pairs rightly. Its charge transition levels missed 12 by 0.29 eV (15%), the screened hybrid's by 0.27 (14%), and both ordered only 55% rightly. HSE06 had the measured type of doping in 24 of 26 cases, and the site, shape or spin in 10 of 14, some of them measured on thicker crystals, and two hosts' ionisation energies missed by 3% on average. Before doubtful measurements were set aside those were 25 of 29, 10 of 15 and, for three hosts, 6%. No formation energy was checked against a measurement. In r²SCAN+rVV10, and mostly in Mo and W dichalcogenides, a cell about twice as large moved formation energies and levels by 0.02 eV on average (under 1% of the mean energy or gap), though a shallow carrier's can move by 0.2. In that functional VASP repeated 49 formation energies to 0.02 eV on average (0.7% of their mean size), and 99 levels to under 0.01 eV (0.3% of the gap). In 59 cases from across this kind, a search with three times the starts found an HSE06 state that was over 0.1 eV lower (4% of a typical gap) at 10 of 195 charges, by up to 0.85 eV, though at none in a Mo or W dichalcogenide.", "definitions": "A defect counts as named while its guests stay near their sites and no other atom leaves its own by most of a bond. Other defects of the same atoms, such as swaps, weren't searched in full. Charge transition levels are thermodynamic, between the lowest shapes and spins found at each charge, and include the weakly screened energy of charging a sheet in vacuum. Of the band gaps, only the screened hybrid's and G₀W₀'s have that energy too, so a level just beyond another method's edge (a negative depth) can be inside a free sheet's gap. The screened hybrid's depths can be a few tenths of an eV too large, as its gap is mostly wider than G₀W₀'s and lacks spin–orbit coupling. A substrate or a dielectric would narrow the gap, and make donors and acceptors shallower. A carrier spreads over the cell if its mean weight on the outer half of the atoms is over 60% of that on all. A charge that is only such a carrier isn't counted, and a method that doesn't hold a charge has no value for its levels. A defect that is positive at mid-gap acts as a donor, and one that is negative as an acceptor, while a neutral one may still be a deep trap. There two charges are given where a level lies within 0.1 eV, and a neutral defect's spread carrier counts as given up. The screening length is 2π times the in-plane polarisability. One-electron levels are Kohn–Sham eigenvalues above that method's valence band, aligned by the far atoms with no charge correction. They're among the ten bands on either side of the last filled one, less those that spread over the cell. Without spin or spin–orbit coupling each holds two electrons. HSE06's solid reservoirs have r²SCAN+rVV10's cells, which are scaled to its own minimum unless they hold layers, chains or molecules. In a limit that is rich in one of the host's elements, the monolayer sets the other's, and no further compound is considered. A method in which the monolayer is unstable against its elements has no such limits. Heights count from the bent sheet, and nearest atoms are in Å from the defect's middle, with z along the normal. Moments are Hirshfeld's. A small v is a vacancy.", "notes": ["C_Se–v_Se(-2) has opposed moments in HSE06, which favours them, so it may be a broken-symmetry stand-in for the true spin state. Its largest moment is 0.3 μB there, and 0.0 in r²SCAN+rVV10.", "In HSE06 the level to the charge +2 lies well inside the valence band, and isn't listed.", "In the screened hybrid the charge -2 is stable over less than 0.15 eV, which is within the method's error."], "host_values": {"lattice_constants_Å": {"HSE06": [3.281], "r²SCAN+rVV10": [3.304], "rev-vdW-DF2": [3.304]}, "bonds_in_HSE06_Å": {"Mo–Se": [2.51]}, "band_gap_eV": {"HSE06": 1.98, "screened hybrid": 2.44, "r²SCAN+rVV10": 1.57, "rev-vdW-DF2": 1.49, "r²SCAN+rVV10 with spin–orbit coupling": 1.46, "G₀W₀ from r²SCAN, on HSE06's structure": 2.18}, "valence_band_from_the_vacuum_eV": {"HSE06": -5.72, "screened hybrid": -5.99, "r²SCAN+rVV10": -5.58, "rev-vdW-DF2": -5.53, "r²SCAN+rVV10 with spin–orbit coupling": -5.48}, "static_screening_length_in_r²SCAN+rVV10_Å": 49.5, "carriers_trapped_by_the_perfect_sheet": {"about": "In the same cells and methods, the sheet with no defect was searched for a pair of holes or of electrons that traps itself, from joined atoms and broken bonds, and in HSE06 for a single carrier, from a few distortions. A positive depth means that they are lower trapped than in the band, and a negative one that the state is metastable. No barrier to trapping was calculated, and none of this was checked against a measurement.", "states": [{"carriers": "an electron", "structure_in_HSE06": "No bond is made or broken. The largest moment is 0.53 μB, on Mo.", "transition": "(0/-1)", "below_the_conduction_band_eV": {"HSE06": -0.29, "screened hybrid": -0.07}}]}, "formation_energy_eV_per_formula_unit": {"HSE06": -2.31, "r²SCAN+rVV10": -2.05, "rev-vdW-DF2": -1.85}}, "formation_energy_when_neutral_eV": {"from graphite and solid Se (P3_121)": {"HSE06": 6.35, "r²SCAN+rVV10": 6.19, "rev-vdW-DF2": 5.78}, "on the two limits": "They are lower bounds, since a guest's own compounds with the host's elements may form first, which can raise them by several eV.", "Mo-rich, with C from graphite": {"HSE06": 4.04, "r²SCAN+rVV10": 4.15, "rev-vdW-DF2": 3.94}, "Se-rich, with C from graphite": {"HSE06": 6.35, "r²SCAN+rVV10": 6.19, "rev-vdW-DF2": 5.78}}, "energy_to_part_it_into_its_two_neutral_defects_eV": {"HSE06": -0.03, "r²SCAN+rVV10": -0.02, "rev-vdW-DF2": -0.02}, "charge_with_the_Fermi_level_at_mid_gap": {"HSE06": "0", "screened hybrid": "0", "r²SCAN+rVV10": "0", "rev-vdW-DF2": "0"}, "charges_stable_within_the_gap": {"HSE06": [0, -1], "screened hybrid": [1, 0, -1, -2]}, "charge_transition_levels": [{"transition": "(+1/0)", "from_the_vacuum_eV": {"HSE06": -5.82, "screened hybrid": -5.82, "r²SCAN+rVV10": -5.8, "rev-vdW-DF2": -5.8, "r²SCAN+rVV10 with spin–orbit coupling": -5.78}, "above_the_valence_band_eV": {"HSE06": -0.1, "screened hybrid": 0.16, "r²SCAN+rVV10": -0.22, "rev-vdW-DF2": -0.27, "r²SCAN+rVV10 with spin–orbit coupling": -0.3}, "below_the_conduction_band_eV": {"HSE06": 2.07, "screened hybrid": 2.27, "r²SCAN+rVV10": 1.79, "rev-vdW-DF2": 1.76, "r²SCAN+rVV10 with spin–orbit coupling": 1.76}}, {"transition": "(0/-1)", "from_the_vacuum_eV": {"HSE06": -4.55, "screened hybrid": -4.59, "r²SCAN+rVV10": -4.59, "rev-vdW-DF2": -4.56, "r²SCAN+rVV10 with spin–orbit coupling": -4.58}, "above_the_valence_band_eV": {"HSE06": 1.17, "screened hybrid": 1.4, "r²SCAN+rVV10": 0.99, "rev-vdW-DF2": 0.98, "r²SCAN+rVV10 with spin–orbit coupling": 0.9}, "below_the_conduction_band_eV": {"HSE06": 0.81, "screened hybrid": 1.04, "r²SCAN+rVV10": 0.58, "rev-vdW-DF2": 0.52, "r²SCAN+rVV10 with spin–orbit coupling": 0.57}}, {"transition": "(-1/-2)", "from_the_vacuum_eV": {"HSE06": -3.63, "screened hybrid": -3.65, "r²SCAN+rVV10": -3.7, "rev-vdW-DF2": -3.74, "r²SCAN+rVV10 with spin–orbit coupling": -3.69}, "above_the_valence_band_eV": {"HSE06": 2.09, "screened hybrid": 2.33, "r²SCAN+rVV10": 1.88, "rev-vdW-DF2": 1.79, "r²SCAN+rVV10 with spin–orbit coupling": 1.79}, "below_the_conduction_band_eV": {"HSE06": -0.12, "screened hybrid": 0.1, "r²SCAN+rVV10": -0.31, "rev-vdW-DF2": -0.3, "r²SCAN+rVV10 with spin–orbit coupling": -0.33}, "notes_on_the_results": {"caution": ["In HSE06 and the screened hybrid the perfect sheet's own level for trapped electrons is deeper than this one or within 0.2 eV of it, so in this step the defect holds them little better, if at all."]}}], "agreement_of_the_methods": "HSE06, r²SCAN+rVV10 and rev-vdW-DF2 agree on the sign of the formation energy from the elements, and span 0.57 eV, or 9% of the largest. HSE06, screened hybrid, r²SCAN+rVV10 and rev-vdW-DF2 agree on its charge at mid-gap. From the vacuum, the 4 functionals' (+1/0) levels span 0.02 eV, or 1% of HSE06's gap. From the vacuum, the 4 functionals' (0/-1) levels span 0.04 eV, or 2% of HSE06's gap. From the vacuum, the 4 functionals' (-1/-2) levels span 0.11 eV, or 6% of HSE06's gap.", "states": [{"charge": 1, "method": "HSE06", "net_spin_μB": 1, "structure": "One C lies 1.06 Å inwards and 0.06 Å sideways from a site of Se, with 3 Mo at 1.97 and 2.03 (×2) Å. A site of Se is empty, and around it Mo–Mo is 3.06, 3.12 and 3.15 Å, against 3.28 Å in the perfect sheet. The two sites are 3.28 Å apart, in one plane of atoms.", "largest_moments_μB": ["Mo 0.28", "Mo 0.19", "Mo 0.19", "Mo 0.11", "Mo 0.08"], "Bader_charges_e": ["C -0.94"], "one_electron_levels_in_the_gap_eV": {"HSE06": ["1.21: up, empty, 58% on Mo, 31% on Se, 10% on C", "1.50: up, empty, 73% on Mo, 26% on Se", "1.75: up, empty, 66% on Mo, 26% on Se, 8% on C", "1.90: up, empty, 67% on Mo, 28% on Se, 5% on C", "0.46: down, empty, 68% on Mo, 26% on Se, 6% on C", "1.29: down, empty, 53% on Mo, 32% on Se, 14% on C", "1.54: down, empty, 71% on Mo, 27% on Se"], "r²SCAN+rVV10 with spin–orbit coupling": ["0.07: empty", "0.68: empty", "0.71: empty", "1.01: empty", "1.06: empty", "1.24: empty", "1.32: empty"]}, "charge_correction_eV": 0.71, "nearest_atoms": ["C 0.80 -1.44 0.46", "Mo 0.84 -3.31 -0.17", "Mo 2.42 -0.42 -0.20", "Mo -0.76 -0.33 -0.23", "Se 0.82 -1.40 -1.90", "Mo 0.74 2.34 -0.22", "Mo -2.38 2.37 -0.18", "Se 2.27 1.38 1.52", "Se -2.25 -1.27 1.53", "Se 0.77 4.16 1.52", "Se -3.94 1.46 1.56", "Se 4.00 -1.38 1.54", "Se -2.38 4.19 1.54", "Se -0.76 -4.17 1.58", "Se 2.45 -4.19 1.56", "Se -0.84 1.49 -1.93", "Mo -2.41 -3.26 -0.06", "Mo 4.11 -3.30 -0.08"]}, {"charge": 0, "method": "HSE06", "net_spin_μB": 0, "structure": "One C lies 0.98 Å inwards and 0.06 Å sideways from a site of Se, with 3 Mo at 2.00 (×2) and 2.02 Å. A site of Se is empty, and around it Mo–Mo is 3.09 (×2) and 3.16 Å, against 3.28 Å in the perfect sheet. The two sites are 3.28 Å apart, in one plane of atoms. The sheet bends by 0.2 Å across the cell.", "Bader_charges_e": ["C -0.93"], "one_electron_levels_in_the_gap_eV": {"HSE06": ["1.24: empty, 50% on Mo, 34% on Se, 16% on C", "1.67: empty, 73% on Mo, 26% on Se", "1.88: empty, 70% on Mo, 25% on Se, 5% on C"], "r²SCAN+rVV10 with spin–orbit coupling": ["0.72 (×2): empty", "1.15 (×2): empty", "1.34 (×2): empty"]}, "nearest_atoms": ["C 0.80 -1.41 0.53", "Mo 2.42 -0.50 -0.22", "Mo 0.84 -3.29 -0.17", "Mo -0.76 -0.40 -0.28", "Se 0.82 -1.45 -1.96", "Mo 0.73 2.31 -0.21", "Mo -2.36 2.32 -0.19", "Se 2.26 1.31 1.50", "Se -2.24 -1.30 1.52", "Se -3.93 1.41 1.55", "Se 0.77 4.12 1.53", "Se 4.00 -1.42 1.53", "Se -2.37 4.14 1.54", "Se -0.76 -4.18 1.56", "Se 2.45 -4.20 1.54", "Se -0.82 1.45 -1.94", "Mo -2.41 -3.28 -0.08", "Mo 4.12 -3.32 -0.09"], "next_states_found": [{"higher_by_eV": {"HSE06": 0.42}, "net_spin_μB": 2, "structure": "One C lies 0.85 Å inwards from a site of Se, with 3 Mo at 1.95 and 2.02 (×2) Å. A site of Se is empty, and around it Mo–Mo is 3.23, 3.25 and 3.43 Å, against 3.28 Å in the perfect sheet. The two sites are 3.28 Å apart, in one plane of atoms."}]}, {"charge": -1, "method": "HSE06", "net_spin_μB": 1, "structure": "One C lies 0.83 Å inwards and 0.07 Å sideways from a site of Se, with 3 Mo at 1.97, 2.02 and 2.04 Å. A site of Se is empty, and around it Mo–Mo is 3.09, 3.11 and 3.28 Å, against 3.28 Å in the perfect sheet. The two sites are 3.28 Å apart, in one plane of atoms. The sheet bends by 0.1 Å across the cell.", "largest_moments_μB": ["Mo 0.53", "C 0.25", "Mo -0.15", "Mo 0.08", "Se 0.05", "Mo 0.05", "Mo -0.05"], "Bader_charges_e": ["C -0.98"], "one_electron_levels_in_the_gap_eV": {"HSE06": ["0.09: up, filled, 71% on Mo, 25% on Se", "0.54: up, filled, 52% on Mo, 33% on Se, 15% on C", "1.82: up, empty, 70% on Mo, 25% on Se, 5% on C", "1.93: up, empty, 71% on Mo, 26% on Se", "0.14: down, filled, 69% on Mo, 26% on Se, 5% on C", "1.40: down, empty, 52% on Mo, 32% on Se, 16% on C", "1.89: down, empty, 74% on Mo, 25% on Se"], "r²SCAN+rVV10 with spin–orbit coupling": ["0.08 (×2): filled", "0.48: filled", "0.93: empty", "1.31: empty", "1.37: empty", "1.40: empty"]}, "charge_correction_eV": 0.73, "nearest_atoms": ["C 0.80 -1.39 0.68", "Mo -0.68 -0.49 -0.26", "Mo 2.39 -0.53 -0.23", "Mo 0.84 -3.25 -0.17", "Mo 0.74 2.28 -0.18", "Mo -2.35 2.33 -0.18", "Se 0.83 -1.48 -2.02", "Se 2.28 1.28 1.51", "Se -2.27 -1.34 1.50", "Se 0.77 4.10 1.55", "Se -3.93 1.40 1.55", "Se 3.99 -1.43 1.52", "Se -0.75 -4.19 1.56", "Se -2.37 4.14 1.56", "Se 2.43 -4.20 1.55", "Se -0.81 1.40 -1.90", "Mo -2.42 -3.32 -0.08"]}, {"charge": -2, "method": "HSE06", "net_spin_μB": 0, "structure": "One C lies 0.77 Å inwards and 0.08 Å sideways from a site of Se, with 3 Mo at 1.92, 2.02 and 2.06 Å. A site of Se is empty, and around it Mo–Mo is 3.06, 3.13 and 3.36 Å, against 3.28 Å in the perfect sheet. The two sites are 3.29 Å apart, in one plane of atoms. The sheet bends by 0.1 Å across the cell.", "largest_moments_μB": ["Mo 0.29", "Mo -0.20", "Mo 0.13", "Mo -0.10", "C -0.07"], "Bader_charges_e": ["C -1.03"], "one_electron_levels_in_the_gap_eV": {"HSE06": ["0.26: up, filled, 69% on Mo, 27% on Se", "0.79: up, filled, 55% on Mo, 31% on Se, 13% on C", "0.29: down, filled, 69% on Mo, 27% on Se, 5% on C", "0.86: down, filled, 52% on Mo, 32% on Se, 16% on C"], "r²SCAN+rVV10 with spin–orbit coupling": ["0.22 (×2): filled", "0.73 (×2): filled"]}, "charge_correction_eV": 2.92, "nearest_atoms": ["C 0.81 -1.39 0.74", "Mo -0.62 -0.56 -0.25", "Mo 2.37 -0.55 -0.23", "Mo 0.84 -3.23 -0.17", "Mo 0.71 2.27 -0.17", "Mo -2.35 2.33 -0.16", "Se 0.84 -1.50 -2.05", "Se 2.30 1.28 1.51", "Se -2.28 -1.35 1.47", "Se 0.76 4.10 1.56", "Se -3.94 1.40 1.55", "Se 3.98 -1.43 1.52", "Se -0.75 -4.19 1.56", "Se -2.37 4.13 1.58", "Se 2.42 -4.21 1.55", "Se -0.82 1.36 -1.88", "Mo -2.42 -3.33 -0.08"], "next_states_found": [{"higher_by_eV": {"HSE06": 0.19}, "net_spin_μB": 2, "structure": "One C lies 0.79 Å inwards and 0.08 Å sideways from a site of Se, with 3 Mo at 1.98, 2.02 and 2.04 Å. A site of Se is empty, and around it Mo–Mo is 3.18, 3.27 and 3.30 Å, against 3.28 Å in the perfect sheet. The two sites are 3.28 Å apart, in one plane of atoms. The sheet bends by 0.1 Å across the cell. Its moments are opposed (a broken-symmetry state), so this isn't a true gap between multiplets."}]}], "run_times": ["r²SCAN+rVV10 single point in our DFT code (48 atoms): 16 s on 4 vCPUs (AMD EPYC).", "r²SCAN+rVV10 rough relaxations of the search, up to eight in turn, in our DFT code, 17 runs (47 atoms): 38 to 1,379 s each on 4 vCPUs (AMD EPYC 9755).", "relaxations with a learned potential, and not DFT (47 atoms): 4 s on one shared H100.", "relaxations with the learned potential PET-MAD, and not DFT (47 atoms): 136 s on 16 vCPUs (Intel Xeon).", "r²SCAN+rVV10 single point in our DFT code, 7 runs (107 to 108 atoms): 37 to 186 s each on 16 vCPUs (AMD EPYC, AMD EPYC 9755, Intel Xeon Platinum 8259CL, Intel Xeon Platinum 8488C).", "r²SCAN+rVV10 relaxation in our DFT code, 9 runs (107 atoms): 108 to 376 s each on 16 vCPUs (AMD EPYC 9755, Intel Xeon 6975P-C, Intel Xeon Platinum 8488C).", "HSE06 single point in our DFT code (108 atoms): 18 s on one H200.", "HSE06 relaxation in our DFT code, 10 runs (107 atoms): 14 to 35 s each on one H100.", "HSE06 search for a lower electronic state in our DFT code, 5 runs (107 atoms): 46 to 103 s each on one H100.", "r²SCAN+rVV10 search for a lower electronic state in our DFT code, 5 runs (107 atoms): 439 to 974 s each on 16 vCPUs (AMD EPYC 9755, Intel Xeon 6975P-C).", "screened hybrid single point in our DFT code (108 atoms): 23 s on one H200.", "screened hybrid single point with a search for a lower electronic state in our DFT code, 5 runs (107 atoms): 43 to 153 s each on one H100.", "rev-vdW-DF2 single point in our DFT code (108 atoms): 30 s on 16 vCPUs (AMD EPYC).", "rev-vdW-DF2 relaxation with a search for a lower electronic state in our DFT code, 5 runs (107 atoms): 88 to 613 s each on 16 vCPUs (AMD EPYC 9755, Intel Xeon Platinum 8124M, Intel Xeon Platinum 8488C).", "r²SCAN+rVV10 spin–orbit single point in our DFT code (108 atoms): 14 s on one H200.", "r²SCAN+rVV10 spin–orbit single point with a search for a lower electronic state in our DFT code, 5 runs (107 atoms): 20 to 48 s each on one H100."]}